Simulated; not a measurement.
{"series": "on hydroxylated bixbyite Y₂O₃(111), with 3.1 bridging OH per nm²: YL₃ binds at O–H and loses L as HL", "what_changes": "the ligand L", "about": "These values are gathered from the members' own records, and the series may have further members that aren't given here. A pair of members is compared in the methods that have both. The methods disagree on it if two put it in opposite orders, each by more than any stated margin, and it's otherwise too close to tell if one is within that margin. Signs are counted likewise. A percentage is null where the mean size is within the margin. Agreement between methods doesn't show that they're right.", "quantities": [{"quantity": "the barrier from the lowest earlier minimum on the surface to the saddle, in eV", "methods_and_checks": ["Plane-wave PAW DFT on slabs in the DFT code, with no zero-point terms. A learned potential proposed the structures, r²SCAN+rVV10 converged them, and any other method is a single point on those. This sort of step missed our check against measurements. Against 4 measured apparent activation energies, of silanes with silica's OH and of water with Al–CH₃, with zero-point terms added, r²SCAN+rVV10 was off by 0.27 eV on average (31% of their mean size), and too low in 2. On the same structures the error was 0.26 eV (30%) in HSE06-D3(BJ), 0.28 eV (33%) in rev-vdW-DF2, 0.48 eV (56%) in RPBE. Of 5 differences over 0.3 eV between those cases, r²SCAN+rVV10 had the right sign in 3, and was off by 0.45 eV (55%) on average. One reference was measured in supercritical CO₂, and one is our slope through two measured rates. No barrier of a metal precursor, or on a nitride, was checked. As a rough test of energies, one molecule's ligand exchanges in r²SCAN+rVV10 released this share of a whole cycle's measured heat, which includes the film's condensation: 72% for Al₂O₃. RPBE has no dispersion term, so can put a state that dispersion binds, as it does a large adsorbed molecule, far too high. The methods' agreement is therefore also counted without it."], "members": [{"member": "Cp", "note": "Its own record lists a doubt. Its path starts with a bond already parted, so its barrier may be only a later part's.", "r²SCAN+rVV10": 0.8, "HSE06-D3(BJ)": 0.8, "rev-vdW-DF2": 0.71, "RPBE": 0.98, "ωB97M-V": 1.03}, {"member": "EtCp", "note": "Its value was withheld."}, {"member": "MeCp", "note": "Its own record lists a doubt. Its path starts with a bond already parted, so its barrier may be only a later part's. Its largest rise ends at a product far above its lowest.", "r²SCAN+rVV10": 1.11, "HSE06-D3(BJ)": 1.14, "rev-vdW-DF2": 0.96, "RPBE": 0.97, "ωB97M-V": 1.4}], "agreement": {"margin": 0.03, "all methods but RPBE": {"on_each_member's_sign": {"agree": 2, "disagree": 0}, "on_each_pair's_order": {"agree": 1, "disagree": 0}}, "all methods": {"on_each_member's_sign": {"agree": 2, "disagree": 0}, "on_each_pair's_order": {"agree": 0, "disagree": 0, "too_close_to_tell": 1}}, "HSE06-D3(BJ) against r²SCAN+rVV10": {"on_each_member's_sign": {"agree": 2, "disagree": 0}, "on_each_pair's_order": {"agree": 1, "disagree": 0}, "mean_difference": 0.015, "mean_absolute_difference_as_percent_of_the_mean_size": 1.6, "mean_absolute_difference_in_changes_between_members_as_percent_of_their_mean_size": 9.7}, "rev-vdW-DF2 against r²SCAN+rVV10": {"on_each_member's_sign": {"agree": 2, "disagree": 0}, "on_each_pair's_order": {"agree": 1, "disagree": 0}, "mean_difference": -0.12, "mean_absolute_difference_as_percent_of_the_mean_size": 12.6, "mean_absolute_difference_in_changes_between_members_as_percent_of_their_mean_size": 19.4}, "ωB97M-V against r²SCAN+rVV10": {"on_each_member's_sign": {"agree": 2, "disagree": 0}, "on_each_pair's_order": {"agree": 1, "disagree": 0}, "mean_difference": 0.26, "mean_absolute_difference_as_percent_of_the_mean_size": 27.2, "mean_absolute_difference_in_changes_between_members_as_percent_of_their_mean_size": 19.4}, "RPBE against r²SCAN+rVV10": {"on_each_member's_sign": {"agree": 2, "disagree": 0}, "on_each_pair's_order": {"agree": 0, "disagree": 0, "too_close_to_tell": 1}, "mean_difference": 0.02, "mean_absolute_difference_as_percent_of_the_mean_size": 16.8, "mean_absolute_difference_in_changes_between_members_as_percent_of_their_mean_size": 103.2}}}, {"quantity": "the largest rise on the whole way from the reactants to the products, any desorption included, in eV", "methods_and_checks": ["Plane-wave PAW DFT on slabs in the DFT code, with no zero-point terms. A learned potential proposed the structures, r²SCAN+rVV10 converged them, and any other method is a single point on those. This sort of step missed our check against measurements. Against 4 measured apparent activation energies, of silanes with silica's OH and of water with Al–CH₃, with zero-point terms added, r²SCAN+rVV10 was off by 0.27 eV on average (31% of their mean size), and too low in 2. On the same structures the error was 0.26 eV (30%) in HSE06-D3(BJ), 0.28 eV (33%) in rev-vdW-DF2, 0.48 eV (56%) in RPBE. Of 5 differences over 0.3 eV between those cases, r²SCAN+rVV10 had the right sign in 3, and was off by 0.45 eV (55%) on average. One reference was measured in supercritical CO₂, and one is our slope through two measured rates. No barrier of a metal precursor, or on a nitride, was checked. As a rough test of energies, one molecule's ligand exchanges in r²SCAN+rVV10 released this share of a whole cycle's measured heat, which includes the film's condensation: 72% for Al₂O₃. RPBE has no dispersion term, so can put a state that dispersion binds, as it does a large adsorbed molecule, far too high. The methods' agreement is therefore also counted without it."], "members": [{"member": "Cp", "note": "Its own record lists a doubt. Its path starts with a bond already parted, so its barrier may be only a later part's.", "r²SCAN+rVV10": 0.88, "HSE06-D3(BJ)": 0.87, "rev-vdW-DF2": 0.71, "RPBE": 1.48, "ωB97M-V": 1.03}, {"member": "EtCp", "note": "Its value was withheld."}, {"member": "MeCp", "note": "Its own record lists a doubt. Its path starts with a bond already parted, so its barrier may be only a later part's. Its largest rise ends at a product far above its lowest.", "r²SCAN+rVV10": 1.49, "HSE06-D3(BJ)": 1.55, "rev-vdW-DF2": 1.19, "RPBE": 1.43, "ωB97M-V": 1.56}], "agreement": {"margin": 0.03, "all methods but RPBE": {"on_each_member's_sign": {"agree": 2, "disagree": 0}, "on_each_pair's_order": {"agree": 1, "disagree": 0}}, "all methods": {"on_each_member's_sign": {"agree": 2, "disagree": 0}, "on_each_pair's_order": {"agree": 0, "disagree": 1}}, "HSE06-D3(BJ) against r²SCAN+rVV10": {"on_each_member's_sign": {"agree": 2, "disagree": 0}, "on_each_pair's_order": {"agree": 1, "disagree": 0}, "mean_difference": 0.025, "mean_absolute_difference_as_percent_of_the_mean_size": 3.0, "mean_absolute_difference_in_changes_between_members_as_percent_of_their_mean_size": 11.5}, "rev-vdW-DF2 against r²SCAN+rVV10": {"on_each_member's_sign": {"agree": 2, "disagree": 0}, "on_each_pair's_order": {"agree": 1, "disagree": 0}, "mean_difference": -0.235, "mean_absolute_difference_as_percent_of_the_mean_size": 19.8, "mean_absolute_difference_in_changes_between_members_as_percent_of_their_mean_size": 21.3}, "ωB97M-V against r²SCAN+rVV10": {"on_each_member's_sign": {"agree": 2, "disagree": 0}, "on_each_pair's_order": {"agree": 1, "disagree": 0}, "mean_difference": 0.11, "mean_absolute_difference_as_percent_of_the_mean_size": 9.3, "mean_absolute_difference_in_changes_between_members_as_percent_of_their_mean_size": 13.1}, "RPBE against r²SCAN+rVV10": {"on_each_member's_sign": {"agree": 2, "disagree": 0}, "on_each_pair's_order": {"agree": 0, "disagree": 1}, "mean_difference": 0.27, "mean_absolute_difference_as_percent_of_the_mean_size": 27.8, "mean_absolute_difference_in_changes_between_members_as_percent_of_their_mean_size": 108.2}}}, {"quantity": "the saddle's energy from the gas, in eV", "methods_and_checks": ["Plane-wave PAW DFT on slabs in the DFT code, with no zero-point terms. A learned potential proposed the structures, r²SCAN+rVV10 converged them, and any other method is a single point on those. This sort of step missed our check against measurements. Against 4 measured apparent activation energies, of silanes with silica's OH and of water with Al–CH₃, with zero-point terms added, r²SCAN+rVV10 was off by 0.27 eV on average (31% of their mean size), and too low in 2. On the same structures the error was 0.26 eV (30%) in HSE06-D3(BJ), 0.28 eV (33%) in rev-vdW-DF2, 0.48 eV (56%) in RPBE. Of 5 differences over 0.3 eV between those cases, r²SCAN+rVV10 had the right sign in 3, and was off by 0.45 eV (55%) on average. One reference was measured in supercritical CO₂, and one is our slope through two measured rates. No barrier of a metal precursor, or on a nitride, was checked. As a rough test of energies, one molecule's ligand exchanges in r²SCAN+rVV10 released this share of a whole cycle's measured heat, which includes the film's condensation: 72% for Al₂O₃. RPBE has no dispersion term, so can put a state that dispersion binds, as it does a large adsorbed molecule, far too high. The methods' agreement is therefore also counted without it."], "members": [{"member": "Cp", "note": "Its own record lists a doubt. Its path starts with a bond already parted, so its barrier may be only a later part's.", "r²SCAN+rVV10": -0.8, "HSE06-D3(BJ)": -1.04, "rev-vdW-DF2": -0.55, "RPBE": 1.48, "ωB97M-V": -0.62}, {"member": "EtCp", "r²SCAN+rVV10": -0.88, "HSE06-D3(BJ)": -1.27, "rev-vdW-DF2": -0.65, "RPBE": 1.61, "ωB97M-V": -0.66}, {"member": "MeCp", "note": "Its own record lists a doubt. Its path starts with a bond already parted, so its barrier may be only a later part's. Its largest rise ends at a product far above its lowest.", "r²SCAN+rVV10": -0.52, "HSE06-D3(BJ)": -0.78, "rev-vdW-DF2": -0.34, "RPBE": 1.43, "ωB97M-V": -0.28}], "agreement": {"margin": 0.03, "all methods but RPBE": {"on_each_member's_sign": {"agree": 3, "disagree": 0}, "on_each_pair's_order": {"agree": 3, "disagree": 0}}, "all methods": {"on_each_member's_sign": {"agree": 0, "disagree": 3}, "on_each_pair's_order": {"agree": 0, "disagree": 3}}, "HSE06-D3(BJ) against r²SCAN+rVV10": {"on_each_member's_sign": {"agree": 3, "disagree": 0}, "on_each_pair's_order": {"agree": 3, "disagree": 0}, "mean_difference": -0.297, "mean_absolute_difference_as_percent_of_the_mean_size": 40.5, "mean_absolute_difference_in_changes_between_members_as_percent_of_their_mean_size": 41.7}, "rev-vdW-DF2 against r²SCAN+rVV10": {"on_each_member's_sign": {"agree": 3, "disagree": 0}, "on_each_pair's_order": {"agree": 3, "disagree": 0}, "mean_difference": 0.22, "mean_absolute_difference_as_percent_of_the_mean_size": 30.0, "mean_absolute_difference_in_changes_between_members_as_percent_of_their_mean_size": 19.4}, "ωB97M-V against r²SCAN+rVV10": {"on_each_member's_sign": {"agree": 3, "disagree": 0}, "on_each_pair's_order": {"agree": 3, "disagree": 0}, "mean_difference": 0.213, "mean_absolute_difference_as_percent_of_the_mean_size": 29.1, "mean_absolute_difference_in_changes_between_members_as_percent_of_their_mean_size": 16.7}, "RPBE against r²SCAN+rVV10": {"on_each_member's_sign": {"agree": 0, "disagree": 3}, "on_each_pair's_order": {"agree": 0, "disagree": 3}, "mean_difference": 2.24, "mean_absolute_difference_as_percent_of_the_mean_size": 305.5, "mean_absolute_difference_in_changes_between_members_as_percent_of_their_mean_size": 150.0}}}, {"quantity": "the adsorption energy, in eV", "methods_and_checks": ["Plane-wave PAW DFT on slabs in the DFT code, with no zero-point terms. A learned potential proposed the structures, r²SCAN+rVV10 converged them, and any other method is a single point on those. This sort of step missed our check against measurements. Against 4 measured apparent activation energies, of silanes with silica's OH and of water with Al–CH₃, with zero-point terms added, r²SCAN+rVV10 was off by 0.27 eV on average (31% of their mean size), and too low in 2. On the same structures the error was 0.26 eV (30%) in HSE06-D3(BJ), 0.28 eV (33%) in rev-vdW-DF2, 0.48 eV (56%) in RPBE. Of 5 differences over 0.3 eV between those cases, r²SCAN+rVV10 had the right sign in 3, and was off by 0.45 eV (55%) on average. One reference was measured in supercritical CO₂, and one is our slope through two measured rates. No barrier of a metal precursor, or on a nitride, was checked. As a rough test of energies, one molecule's ligand exchanges in r²SCAN+rVV10 released this share of a whole cycle's measured heat, which includes the film's condensation: 72% for Al₂O₃. RPBE has no dispersion term, so can put a state that dispersion binds, as it does a large adsorbed molecule, far too high. The methods' agreement is therefore also counted without it."], "members": [{"member": "Cp", "note": "Its own record lists a doubt. In its adsorbed state a bond of the surface's own has already changed. Its path starts with a bond already parted, so its barrier may be only a later part's.", "r²SCAN+rVV10": -1.6, "HSE06-D3(BJ)": -1.85, "rev-vdW-DF2": -1.26, "RPBE": 0.49, "ωB97M-V": -1.65}, {"member": "EtCp", "note": "Its value was withheld."}, {"member": "MeCp", "note": "Its own record lists a doubt. Its path starts with a bond already parted, so its barrier may be only a later part's. Its largest rise ends at a product far above its lowest.", "r²SCAN+rVV10": -1.63, "HSE06-D3(BJ)": -1.92, "rev-vdW-DF2": -1.3, "RPBE": 0.46, "ωB97M-V": -1.68}], "agreement": {"margin": 0.03, "all methods but RPBE": {"on_each_member's_sign": {"agree": 2, "disagree": 0}, "on_each_pair's_order": {"agree": 0, "disagree": 0, "too_close_to_tell": 1}}, "all methods": {"on_each_member's_sign": {"agree": 0, "disagree": 2}, "on_each_pair's_order": {"agree": 0, "disagree": 0, "too_close_to_tell": 1}}, "HSE06-D3(BJ) against r²SCAN+rVV10": {"on_each_member's_sign": {"agree": 2, "disagree": 0}, "on_each_pair's_order": {"agree": 0, "disagree": 0, "too_close_to_tell": 1}, "mean_difference": -0.27, "mean_absolute_difference_as_percent_of_the_mean_size": 16.7, "mean_absolute_difference_in_changes_between_members_as_percent_of_their_mean_size": null}, "rev-vdW-DF2 against r²SCAN+rVV10": {"on_each_member's_sign": {"agree": 2, "disagree": 0}, "on_each_pair's_order": {"agree": 0, "disagree": 0, "too_close_to_tell": 1}, "mean_difference": 0.335, "mean_absolute_difference_as_percent_of_the_mean_size": 20.7, "mean_absolute_difference_in_changes_between_members_as_percent_of_their_mean_size": null}, "ωB97M-V against r²SCAN+rVV10": {"on_each_member's_sign": {"agree": 2, "disagree": 0}, "on_each_pair's_order": {"agree": 0, "disagree": 0, "too_close_to_tell": 1}, "mean_difference": -0.05, "mean_absolute_difference_as_percent_of_the_mean_size": 3.1, "mean_absolute_difference_in_changes_between_members_as_percent_of_their_mean_size": null}, "RPBE against r²SCAN+rVV10": {"on_each_member's_sign": {"agree": 0, "disagree": 2}, "on_each_pair's_order": {"agree": 0, "disagree": 0, "too_close_to_tell": 1}, "mean_difference": 2.09, "mean_absolute_difference_as_percent_of_the_mean_size": 129.4, "mean_absolute_difference_in_changes_between_members_as_percent_of_their_mean_size": null}}}, {"quantity": "the reaction energy, in eV", "methods_and_checks": ["Plane-wave PAW DFT on slabs in the DFT code, with no zero-point terms. A learned potential proposed the structures, r²SCAN+rVV10 converged them, and any other method is a single point on those. This sort of step missed our check against measurements. Against 4 measured apparent activation energies, of silanes with silica's OH and of water with Al–CH₃, with zero-point terms added, r²SCAN+rVV10 was off by 0.27 eV on average (31% of their mean size), and too low in 2. On the same structures the error was 0.26 eV (30%) in HSE06-D3(BJ), 0.28 eV (33%) in rev-vdW-DF2, 0.48 eV (56%) in RPBE. Of 5 differences over 0.3 eV between those cases, r²SCAN+rVV10 had the right sign in 3, and was off by 0.45 eV (55%) on average. One reference was measured in supercritical CO₂, and one is our slope through two measured rates. No barrier of a metal precursor, or on a nitride, was checked. As a rough test of energies, one molecule's ligand exchanges in r²SCAN+rVV10 released this share of a whole cycle's measured heat, which includes the film's condensation: 72% for Al₂O₃. RPBE has no dispersion term, so can put a state that dispersion binds, as it does a large adsorbed molecule, far too high. The methods' agreement is therefore also counted without it."], "members": [{"member": "Cp", "note": "Its own record lists a doubt. Its path starts with a bond already parted, so its barrier may be only a later part's.", "r²SCAN+rVV10": -0.8, "HSE06-D3(BJ)": -1.11, "rev-vdW-DF2": -0.75, "RPBE": -0.08, "ωB97M-V": -0.81}, {"member": "EtCp", "r²SCAN+rVV10": -0.95, "HSE06-D3(BJ)": -1.3, "rev-vdW-DF2": -0.82, "RPBE": 0.02, "ωB97M-V": -0.92}, {"member": "MeCp", "note": "Its own record lists a doubt. Its path starts with a bond already parted, so its barrier may be only a later part's. Its largest rise ends at a product far above its lowest.", "r²SCAN+rVV10": -0.99, "HSE06-D3(BJ)": -1.3, "rev-vdW-DF2": -0.87, "RPBE": -0.04, "ωB97M-V": -0.98}], "agreement": {"margin": 0.03, "all methods but RPBE": {"on_each_member's_sign": {"agree": 3, "disagree": 0}, "on_each_pair's_order": {"agree": 2, "disagree": 0, "too_close_to_tell": 1}}, "all methods": {"on_each_member's_sign": {"agree": 2, "disagree": 0, "too_close_to_tell": 1}, "on_each_pair's_order": {"agree": 0, "disagree": 2, "too_close_to_tell": 1}}, "HSE06-D3(BJ) against r²SCAN+rVV10": {"on_each_member's_sign": {"agree": 3, "disagree": 0}, "on_each_pair's_order": {"agree": 2, "disagree": 0, "too_close_to_tell": 1}, "mean_difference": -0.323, "mean_absolute_difference_as_percent_of_the_mean_size": 35.4, "mean_absolute_difference_in_changes_between_members_as_percent_of_their_mean_size": 21.1}, "rev-vdW-DF2 against r²SCAN+rVV10": {"on_each_member's_sign": {"agree": 3, "disagree": 0}, "on_each_pair's_order": {"agree": 3, "disagree": 0}, "mean_difference": 0.1, "mean_absolute_difference_as_percent_of_the_mean_size": 10.9, "mean_absolute_difference_in_changes_between_members_as_percent_of_their_mean_size": 42.1}, "ωB97M-V against r²SCAN+rVV10": {"on_each_member's_sign": {"agree": 3, "disagree": 0}, "on_each_pair's_order": {"agree": 3, "disagree": 0}, "mean_difference": 0.01, "mean_absolute_difference_as_percent_of_the_mean_size": 1.8, "mean_absolute_difference_in_changes_between_members_as_percent_of_their_mean_size": 21.1}, "RPBE against r²SCAN+rVV10": {"on_each_member's_sign": {"agree": 2, "disagree": 0, "too_close_to_tell": 1}, "on_each_pair's_order": {"agree": 1, "disagree": 2}, "mean_difference": 0.88, "mean_absolute_difference_as_percent_of_the_mean_size": 96.4, "mean_absolute_difference_in_changes_between_members_as_percent_of_their_mean_size": 131.6}}}]}